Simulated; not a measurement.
{"formula": "Zr3PdPt2Al3", "space_group": "P-62m", "property": "electric field gradients and quadrupole couplings", "method": {"name": "r²SCAN", "program": "our DFT code", "known_error": "These runs use's own PAW data, which differ from the ground state's."}, "notes": ["The gradients are for atoms at rest. Vzz is the tensor's principal value of largest size. A coupling is the size of eQVzz/h, for the isotope's tabulated quadrupole moment Q (Stone, IAEA, INDC(NDS)-0833, 2021).", "Spin–orbit coupling is left out, which can move the gradients at and beside Pt. In our tests it moved some heavy elements' by next to nothing, and Bi's in Bi₂Se₃ by over half.", "We haven't compared a gradient at Pt with measurement, so the known error doesn't cover it."], "caution": "Some of these results are doubtful; see the notes after them.", "values": {"sites": {"Zr": {"Vzz_1e21_V_per_m2": 5.09, "asymmetry": 0.69, "isotope": "91Zr", "quadrupole_coupling_size_MHz": 21.7, "highest_NQR_line_MHz": 6.04}, "Pd": {"Vzz_1e21_V_per_m2": 7.34, "asymmetry": 0.0, "isotope": "105Pd", "quadrupole_coupling_size_MHz": 117, "highest_NQR_line_MHz": 35.1}, "Pt": {"Vzz_1e21_V_per_m2": 32.7, "asymmetry": 0.0, "Vzz_axis": "along c"}, "Al": {"Vzz_1e21_V_per_m2": 0.71, "asymmetry": 0.69, "isotope": "27Al", "quadrupole_coupling_size_MHz": 2.53, "highest_NQR_line_MHz": 0.705}}}, "structure": {"cell": {"a": 7.14, "c": 3.613}, "sites": [["Zr", "3f", 0.406, 0, 0], ["Pd", "1a", 0, 0, 0], ["Pt", "2d", "1/3", "2/3", 0.5], ["Al", "3g", 0.7447, 0, 0.5]], "relaxed_in": "r²SCAN", "starting_structure": "a calculated one from the Open Quantum Materials Database"}, "ground_state": {"method": "r²SCAN", "program": "our DFT code", "energy_above_hull_meV_per_atom": 0, "magnetic_order": "none"}, "notes_on_the_results": {"notes": ["By Löwdin's projections in our DFT code, Pt's d orbitals hold 8.87 electrons, and dxy + dx²−y² − (dxz + dyz)/2 − dz² is −0.02, with z along the axis of Vzz. These counts move charge from anions to cations, so they compare only between sites with like neighbours, and to about 0.03 electron. A positive imbalance makes Vzz more positive, but uneven p orbitals, which aren't counted, often outweigh it.", "The gradient at Pd and Pt is what is left of large parts that cancel. In our repeats of gradients over 0.3 × 10²¹ V/m² that passed our other checks, our DFT code's and VASP's sizes differed by over a quarter at 3 of 36 sites of Pd.", "At Zr, Pd and Al, a coarser mesh of k-points may change the gradient by up to a quarter, or by 0.04 × 10²¹ V/m² where it is small."]}, "run_times": {"this_property": ["Our DFT code, r²SCAN single point with electric field gradients (9 atoms, 3,312 k-points): 59 s on 4 vCPUs (Intel Xeon).", "Our DFT code, r²SCAN single point with electric field gradients on a coarser k-mesh as a check (9 atoms, 1,458 k-points): 52 s on 4 vCPUs (Intel Xeon).", "Our DFT code, r²SCAN single point (9 atoms, 686 k-points): 24 s on 4 vCPUs (AMD EPYC).", "Together these used 9.0 vCPU-minutes."]}}